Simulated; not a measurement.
{"formula": "C11H19NO5", "space_group": "P2_1", "property": "refractive index and optical absorption", "method": {"name": "r²SCAN+rVV10 by independent particles, moved to HSE06's gap, without excitons, local fields, phonons or spin–orbit coupling", "program": "dft", "known_error": "In our tests on three crystals of molecules or rare-gas atoms the refractive index was 6 to 9% too high, partly because their relaxed cells are denser than the measured ones."}, "notes": ["The onsets rest on HSE06's gap, which is too narrow in such crystals, and leave out excitons, which lower a real edge and so take back much of that error, or reverse it. In our two tests, that gap lay 0.3 and 0.4 eV above the measured edge of absorption.", "Coordinates of k are in the reciprocal axes of the conventional cell.", "The remaining notes are on the crystal's structure and ground state.", "In a crystal of molecules, the gap in r²SCAN+rVV10 was typically 35 to 45% narrower than by G₀W₀ in our tests."], "values": {"refractive_index_at_long_wavelengths": 1.57, "electronic_permittivity": 2.48, "refractive_index_at_589_nm": 1.59, "refractive_index_at_589_nm_by_polarisation": {"at 23° from c": 1.58, "along b": 1.59, "at 22° from a": 1.59}, "birefringence_at_long_wavelengths": 0.015, "birefringence_at_589_nm": 0.016, "abbe_number": 65, "onset_of_direct_absorption_at_1_per_μm_eV": 6.43, "onset_above_band_gap_eV": 0.05, "onset_of_direct_absorption_at_10_per_μm_eV": 6.79, "direct_absorption_at_589_nm_per_μm": 0, "efficiency_of_an_ideal_solar_cell_0.5_μm_thick_by_direct_absorption_percent": 0.0}, "structure": {"cell": {"a": 6.3, "b": 9.348, "c": 10.006, "beta": 90.84}, "sites": [["C", "2a", 0.0415, 0, 0.4476], ["C", "2a", 0.1291, 0.4182, 0.2761], ["C", "2a", 0.1366, 0.353, 0.0385], ["C", "2a", 0.1881, 0.4768, 0.5128], ["C", "2a", 0.2754, 0.2461, 0.9654], ["C", "2a", 0.2988, 0.6163, 0.4801], ["C", "2a", 0.3075, 0.3953, 0.6212], ["C", "2a", 0.323, 0.133, 0.0718], ["C", "2a", 0.3666, 0.2264, 0.1943], ["C", "2a", 0.3882, 0.7383, 0.1404], ["C", "2a", 0.4058, 0.7822, 0.8011], ["H", "2a", 0.0312, 0.8245, 0.9693], ["H", "2a", 0.0398, 0.054, 0.3506], ["H", "2a", 0.1275, 0.0661, 0.5196], ["H", "2a", 0.1228, 0.8976, 0.4375], ["H", "2a", 0.1605, 0.4613, 0.0008], ["H", "2a", 0.1805, 0.069, 0.0882], ["H", "2a", 0.1977, 0.2024, 0.8757], ["H", "2a", 0.2196, 0.6695, 0.3964], ["H", "2a", 0.2298, 0.293, 0.6408], ["H", "2a", 0.2393, 0.9503, 0.7671], ["H", "2a", 0.2929, 0.6866, 0.5669], ["H", "2a", 0.2759, 0.8128, 0.1847], ["H", "2a", 0.311, 0.4579, 0.7132], ["H", "2a", 0.3007, 0.6646, 0.0747], ["H", "2a", 0.3435, 0.1689, 0.2881], ["H", "2a", 0.4644, 0.5968, 0.455], ["H", "2a", 0.4701, 0.3744, 0.5905], ["H", "2a", 0.4531, 0.0614, 0.0484], ["H", "2a", 0.4668, 0.6766, 0.2195], ["O", "2a", 0.0041, 0.0139, 0.7446], ["O", "2a", 0.2047, 0.38, 0.3963], ["O", "2a", 0.2541, 0.703, 0.8149], ["O", "2a", 0.3919, 0.9201, 0.7735], ["O", "2a", 0.4635, 0.3215, 0.931], ["N", "2a", 0.2098, 0.3394, 0.1778]], "relaxed_in": "r²SCAN+rVV10", "starting_structure": "a measured one from the Crystallography Open Database"}, "ground_state": {"method": "r²SCAN+rVV10", "program": "dft", "energy_above_hull_meV_per_atom": 145, "magnetic_order": "none"}, "notes_on_the_results": {"notes": ["Every transition is moved up by 1.21 eV, which makes the least direct gap 6.38 eV, as in HSE06. That is also its band gap, to within 0.02 eV.", "The transition across r²SCAN+rVV10's least direct gap, at the zone-boundary point k = (0, 0, 0.5), is forbidden or nearly so: its Kane energy 2|p|²/m is under 0.01 eV. The first transition at that point whose mean Kane energy is 1 eV or more lies 0.73 eV higher.", "The polarisations' onsets lie close together: their spread, from where one reaches 1 per μm to where all do, is 0.01 eV.", "Up to 13 eV, the mean ε₂, smoothed by 0.1 eV, has peaks of 1.9 at 7.1 eV and 2.0 at 8.3 eV."]}, "run_times": {"this_property": ["HSE06 single point with band energies (72 atoms, 12 k-points, bands at 6 k-points): 22 s on 16 vCPUs (AMD EPYC).", "r²SCAN+rVV10 single point with independent-particle optics (72 atoms, 36 k-points, 254 bands, k·p interpolation between the k-points): 77 s on 16 vCPUs (Intel Xeon).", "r²SCAN+rVV10 single point with independent-particle optics (72 atoms, 36 k-points, 1 k-point for the optics, 109 empty bands): 66 s on 16 vCPUs (Intel Xeon).", "Together these used 44 vCPU-minutes."]}}